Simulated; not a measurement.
{"formula": "Cu(HSeO3)2", "space_group": "P2_1/c", "property": "magnetic ground state among collinear orders", "method": {"name": "r²SCAN", "program": "dft", "known_error": "On insulators without a U in our tests, it told rightly whether a magnet has a net moment or is an antiferromagnet in 124 of 135, missed measured ordered moments by 0.4 μB on average, and gave an order to 9 of 22 that really have none. Its competing phases and elements may have used one too. Put on one zero, their energies agreed within 0.13 meV per atom in nine of ten, but about one magnetic run in fifty ended in another state."}, "notes": ["The moments are spins alone, and a site's is that within a sphere whose radius is about 0.4 of its atom's shortest bond.", "A label such as O1 counts that element's sites, in the structure's order."], "caution": "Some of these results are doubtful; see the notes after them.", "values": {"magnetic_order": "antiferromagnetic", "kind_of_order_is_decided_in_this_method": true, "net_moment_μB_per_formula_unit": 0.0, "site_moments_μB": {"Cu": [0.68, -0.68], "O1": [0.05, -0.05], "O3": [0.06, -0.06]}, "list_of_orders": [{"order": "the ground state's order (spins opposed in none of the Cu–Cu pairs at 5.64 Å and all at 5.75 Å)", "energy_meV_per_magnetic_atom": -14.4}, {"order": "spins opposed in all of the Cu–Cu pairs at 5.64 Å and all at 5.75 Å", "energy_meV_per_magnetic_atom": -14.0}, {"order": "spins opposed in half of the Cu–Cu pairs at 5.64 Å, half at 5.75 Å and none at 6.46 Å", "energy_meV_per_magnetic_atom": -7.2}, {"order": "spins opposed in half of the Cu–Cu pairs at 5.64 Å, half at 5.75 Å and all at 6.46 Å", "energy_meV_per_magnetic_atom": -7.2}, {"order": "parallel spins", "energy_meV_per_magnetic_atom": 0}]}, "structure": {"cell": {"a": 5.855, "b": 7.327, "c": 8.584, "beta": 131.21}, "sites": [["Cu", "2a", 0, 0, 0], ["H", "4e", 0.0722, 0.0961, 0.6662], ["Se", "4e", 0.3628, 0.6669, 0.2857], ["O", "4e", 0.0809, 0.7375, 0.0375], ["O", "4e", 0.1657, 0.0167, 0.7898], ["O", "4e", 0.4205, 0.0498, 0.2433]], "relaxed_in": "r²SCAN", "starting_structure": "a calculated one from the Materials Project"}, "ground_state": {"method": "r²SCAN", "program": "dft", "energy_above_hull_meV_per_atom": 0}, "notes_on_the_results": {"notes": ["By their coarse meshes of k-points, the list's energies can be several meV off.", "Spins are parallel out to 5.64 Å, and opposed in all of the Cu–Cu pairs at 5.75 Å and in all at 5.86 Å. The spins form alternating (100) layers, 4.4 Å apart.", "This is the lowest state found from 11 collinear starts. The list's distances and energies, per Cu, are from rougher runs with fewer k-points, on the structure relaxed from parallel spins. With the two compared states relaxed and with the full k-points, this state lies 14.6 meV per Cu below parallel spins. The list leaves out further states, from +0.9 up.", "Without a U, the gap in r²SCAN of a compound with moments on an open d shell can be several times too narrow."]}}